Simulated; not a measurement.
{"formula": "CaGeBr4", "space_group": "C2/m", "property": "Bader charges", "method": {"name": "r²SCAN+rVV10, with Bader's analysis of the density", "program": "our DFT code", "known_error": "In our tests on over 100 crystals, our DFT code's and VASP's mean charges of an element differed by 0.01 e in the median, and by about 0.3 e at most, in perchlorates, where our DFT code's match a calculation with all the electrons."}, "notes": ["Sites are numbered by element in the order of the structure's list, and are given only where an element's atoms differ by 0.05 e or more.", "A Bader charge is not an oxidation state: in a salt it's usually smaller, and in an alloy it also counts how the atoms share the space.", "Our own script averages the atoms' charges, and gives any maximum of the density on a bond between two like atoms of a non-metal or metalloid to those atoms.", "The remaining notes are on the crystal's structure and ground state.", "The gap of a halide in r²SCAN+rVV10 is typically 25 to 35% too narrow, by our tests."], "structure": {"cell": {"a": 14.442, "b": 4.105, "c": 7.143, "beta": 119.76}, "sites": [["Ca", "2a", 0, 0, 0], ["Ge", "2d", 0, 0.5, 0.5], ["Br", "4i", 0.1259, 0, 0.4657], ["Br", "4i", 0.3742, 0, 0.0482]], "relaxed_in": "r²SCAN+rVV10", "starting_structure": "a calculated one from the Open Quantum Materials Database"}, "values": {"mean_charges_e": {"Ca": 1.55, "Ge": 1.0, "Br": -0.64}, "charges_of_unlike_sites_e": {"Br1": -0.59, "Br2": -0.68}, "mean_basin_volumes_Å3": {"Ca": 13.6, "Ge": 17.8, "Br": 37.9}}, "ground_state": {"method": "r²SCAN+rVV10", "program": "our DFT code", "energy_above_hull_meV_per_atom": 10, "magnetic_order": "none"}, "run_times": {"this_property": ["Our DFT code, r²SCAN+rVV10 single point with Bader charges (6 atoms, 225 k-points): 11 s on 4 vCPUs (AMD EPYC)."]}}